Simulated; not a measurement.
{"formula": "YV2Fe10", "space_group": "Immm", "property": "Bader charges", "method": {"name": "r²SCAN, with Bader's analysis of the density", "program": "our DFT code", "known_error": "In our tests on over 100 crystals, our DFT code's and VASP's mean charges of an element differed by 0.01 e in the median, and by about 0.3 e at most, in perchlorates, where our DFT code's match a calculation with all the electrons."}, "notes": ["Sites are numbered by element in the order of the structure's list, and are given only where an element's atoms differ by 0.05 e or more.", "A Bader charge is not an oxidation state: in a salt it's usually smaller, and in an alloy it also counts how the atoms share the space.", "Our own script averages the atoms' charges, and gives any maximum of the density on a bond between two like atoms of a non-metal or metalloid to those atoms.", "Electrons between the atoms, as in an electride, count as an atom's unless the density has a maximum there.", "The remaining notes are on the crystal's structure and ground state.", "r²SCAN puts the magnetic metals Cr, Fe and Co too low in energy beside many of their compounds, so one that has been made can seem unstable, most of all where that element is among its competing phases.", "r²SCAN can give a metal moments that are too large, or that the real one lacks, and can choose the wrong order."], "structure": {"cell": {"a": 4.798, "b": 8.362, "c": 8.707}, "sites": [["Y", "2a", 0, 0, 0], ["V", "4i", 0, 0, 0.3568], ["Fe", "4g", 0, 0.3578, 0], ["Fe", "4h", 0, 0.29, 0.5], ["Fe", "4j", 0.5, 0, 0.2291], ["Fe", "8k", 0.25, 0.25, 0.25]], "relaxed_in": "r²SCAN", "starting_structure": "a calculated one from the Materials Project"}, "values": {"mean_charges_e": {"Y": 1.65, "V": 0.72, "Fe": -0.31}, "charges_of_unlike_sites_e": {"Fe1": -0.07, "Fe2": -0.3, "Fe3": -0.37, "Fe4": -0.41}, "mean_basin_volumes_Å3": {"Y": 14.3, "V": 11.8, "Fe": 13.7}}, "ground_state": {"method": "r²SCAN", "program": "our DFT code", "energy_above_hull_meV_per_atom": 63, "magnetic_order": "ferrimagnetic"}, "run_times": {"this_property": ["Our DFT code, r²SCAN single point with Bader charges (13 atoms, 540 k-points, spin-polarised): 70 s on 16 vCPUs (AMD EPYC)."]}}